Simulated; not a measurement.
{"formula": "Ba3Cu3Ga8", "space_group": "Immm", "property": "orbital make-up of the electronic states", "method": {"name": "r²SCAN, with Löwdin's projections of the states", "program": "our DFT code", "known_error": "In our tests on 61 crystals, our DFT code and VASP agreed within 0.05 eV on a centre and 1 point on a share nine times in ten, but another choice of orbitals often changes a share by 10 to 60% of itself, and typically moves a centre by 0.1 eV, or by 0.3 for an early metal's d and 0.7 for a metal's p."}, "notes": ["Our DFT code projects the states on free atoms' orbitals, made orthogonal by Löwdin's method, and our own script averages over energy, so counts and shares are approximate.", "A shell's centre is the mean energy of the middle 80% of its filled states, over all its element's atoms, and its marks are the means around their 10% and 90% points. Its count includes its share of the bonds, so a formally empty shell has one too.", "Energies are from the Fermi level, and states are counted down to −12 eV, or −17 for Ba 5p, Ga 4s and Ga 4p. A shell may have gaps between its marks, so its centre is a mean and needn't be a level. Weight in a distant band can pull a mark far out, and the centre too.", "Densities of states are of both spins, and are converged to about 5%, except beside narrow peaks and in dips. Those at the Fermi level are averaged over about 0.1 eV, so beside a steep edge they take in its tail.", "The rest of the states lies in shells that aren't named, such as most elements' outer s, or in no orbital, as between the atoms. Most metals' empty p shells aren't projected on, so their neighbours' counts and shares take in part of that weight.", "The empty d shell of Ba is projected on for the shares, and not for the counts.", "The d shell of Ba is wide enough to take in part of the neighbours' states, so its weight at the Fermi level can be too high.", "These states are calculated without spin–orbit coupling, which would split Ba 5p."], "values": {"filled_shells": {"Ba 5p": {"electrons_per_atom": 5.9, "centre_eV": -13.9, "lower_mark_eV": -14.7, "upper_mark_eV": -12.7}, "Cu 3d": {"electrons_per_atom": 9.7, "centre_eV": -3.42, "lower_mark_eV": -4.2, "upper_mark_eV": -2.7}, "Ga 4s": {"electrons_per_atom": 1.2, "centre_eV": -6.33, "lower_mark_eV": -9.4, "upper_mark_eV": -2.0}, "Ga 4p": {"electrons_per_atom": 2.5, "centre_eV": -3.14, "lower_mark_eV": -8.5, "upper_mark_eV": -0.7}}, "states_at_the_fermi_level_per_eV_per_atom": 0.26, "mean_states_per_eV_per_atom_in_ranges_from_the_fermi_level": {"−1.5 to 0 eV": 0.39, "−0.3 to 0 eV": 0.23, "0 to 0.3 eV": 0.37, "0 to 1.5 eV": 0.43}, "shares_at_the_fermi_level_percent": {"Ga 4p": 48, "Ba 5d": 30, "Ga 4s": 7, "Cu 3d": 5, "the rest": 9}, "states_at_the_fermi_level_per_eV_per_atom_of_its_element": {"Ba 5d": 0.37, "Cu 3d": 0.056, "Ga 4s": 0.033, "Ga 4p": 0.22}}, "structure": {"cell": {"a": 4.31, "b": 11.598, "c": 12.311}, "sites": [["Ba", "2a", 0, 0, 0], ["Ba", "4i", 0, 0, 0.2945], ["Cu", "2d", 0.5, 0, 0.5], ["Cu", "4h", 0, 0.217, 0.5], ["Ga", "8l", 0, 0.3057, 0.1089], ["Ga", "8l", 0, 0.3178, 0.3251]], "relaxed_in": "r²SCAN", "starting_structure": "a calculated one from the Alexandria database"}, "ground_state": {"method": "r²SCAN", "program": "our DFT code", "energy_above_hull_meV_per_atom": 107, "magnetic_order": "none"}, "notes_on_the_results": {"notes": ["Within 1.5 eV of the Fermi level the density of states, per eV and atom and averaged over about 0.1 eV, is highest (0.60) at the lower end of that range. Within 1.5 eV of the Fermi level it is lowest (0.22) at −0.15 eV."]}, "run_times": {"this_property": ["Our DFT code, r²SCAN single point with density of states, 2 runs (14 atoms, 9×9×9 k-mesh, 16×16×16 k-mesh for the density of states): 3.5 to 5.2 min each on 16 vCPUs (Intel Xeon).", "Of these, the runs added for the analysis of the shells (methods run: r²SCAN) used 84 vCPU-minutes.", "Of these, the runs added for the analysis of the Fermi level (methods run: r²SCAN) used 57 vCPU-minutes.", "A calculation may also rest on runs that weren't added for it."]}}